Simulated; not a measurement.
{"material": "amorphous Si₁O₀.₈N₀.₈ on monolayer WS₂", "family": "amorphous insulators on monolayer channels", "design": {"channel": "WS2", "host": "Si", "guest": null, "share": 0.5, "nitrogen": 0.5}, "what": "band alignment of amorphous Si₁O₀.₈N₀.₈ and monolayer WS₂, as the mean of 16 stacks", "method": "A stack is periodic, with one perfect trigonal prismatic sheet of 12 formula units between the two faces of a film of the insulator. The film was melted and quenched alone by the learned potential PET-MAD, with every mass set to 25 u, and four hydrogens on each face, which extra anions balance (two H₂O in an oxide). Restraints kept it within 21 Å, the anions apart, and each hydrogen on an anion near its face. That potential, with D3's dispersion, laid the sheet on the film and set the stack's height. Then r²SCAN+rVV10 relaxed its atoms for up to about eight steps at Γ, and r²SCAN at one other k-point lined up the sheet and the film's middle by the potentials at their atoms. The insulator's edges are medians over 5 cells of the glass alone, which PET-MAD quenched and r²SCAN relaxed. They are from PBE0 with 1/ε∞ of exact exchange, in one snapshot of PET-MAD's zero-point and 300 K vibrations. The sheet is cut from the 2H crystal, as r²SCAN+rVV10 relaxes that. Its edges are the free sheet's in HSE06, each moved as spin–orbit coupling moves r²SCAN's. The code is our DFT code, but for the crystal, the spin–orbit shifts and the glass's ε∞, which are VASP's. The optical permittivity is from r²SCAN in VASP.", "check_against_measurements": {"summary": "This method failed its check, against 20 barriers for holes by photoemission on MoS₂ and WS₂ of one or more layers. A change of insulator was 1.31 eV off (root mean square), where 0.5 was allowed and predicting no change gives 1.28. The values were 1.0 eV off, and the worst, one each of TiO₂ and ZnO, 2.5 eV. Three changes of channel on silica were 0.95 eV off, against 0.57. Six conduction edges by internal photoemission were from 0.4 eV too low to 1.4 eV too high. These figures are from before hydrogen was tethered to the anions in the melt. The channel's gap, which the barrier for electrons subtracts, is unchecked, as are the density, the permittivity and the bonds.", "properties": {}}, "caveats": ["The barriers rest on the dipoles of the film's faces, which the potential and the assumed amount of hydrogen set, and the standard errors leave that out. The potential feels no long-range field, and nothing keeps a film unpolarised. So a stack's barriers are for the film's middle, between faces whose own can differ by 2 eV. An insulator that is grown on a sheet may meet it quite differently, and its screening of the sheet's gap isn't included.", "A stack has a gap if r²SCAN gives it over 0.3 eV at its one k-point. The others are averaged in, and the mean is unsound if they are the majority.", "By our own rule, a cell is partly crystallised if its cations' strongest Bragg peak is over half a perfect crystal's. Glassy ones have 0.15 to 0.4 of it, and some lie between.", "The hybrid's gaps of these glasses can miss those of real films by about 2 eV either way. Silica's is 9.9 eV against a measured 8.9 (Afanas'ev and Stesmans, 2000).", "The quick quench leaves defects in some films, such as molecules of water, or silicon with under four anions."], "against_photoemission": "This very pair wasn't compared. In the check's SiO₂ on monolayer WS₂, the barrier for holes is 0.97 eV above one group's measured value. In the check's SiO₂ on multilayer WS₂, the insulator's conduction edge over the channel's valence edge is 0.59 eV above one group's measured value, and the barrier for holes is 0.85 eV above one group's measured value. Nitrogen moves the valence edge, and this design may miss by another amount.", "percent_of_stacks_with_a_gap": 81.25, "channel_gap_ev": 2.09, "values": {"electron_barrier_ev": 2.392, "hole_barrier_ev": 1.946, "insulator_gap_ev": 6.428, "density_g_cm3": 2.489, "optical_permittivity": 2.884}, "standard_errors_of_sampling": {"electron_barrier_ev": 0.198, "hole_barrier_ev": 0.218, "insulator_gap_ev": 0.047, "density_g_cm3": 0.036, "optical_permittivity": 0.039}, "standard_deviation_between_stacks_ev": 0.707, "with_the_glass_edges_from": {"r2scan": {"electron_barrier_ev": 1.542, "hole_barrier_ev": 0.291}, "hse06": {"electron_barrier_ev": 1.805, "hole_barrier_ev": 0.974}, "dielectric_dependent_pbe0_at_rest": {"electron_barrier_ev": 2.465, "hole_barrier_ev": 1.864}}, "partly_crystallised_but_counted_with_the_rest": {"stacks": "0 of 16", "cells_of_the_glass": "0 of 5"}, "estimate_for_four_sheets": {"how": "No such stack was calculated. Four free sheets' edges are placed by the potentials at their outermost sheet's atoms, in the monolayer's line-up. They are from a 6×6 k-mesh, which can widen the gap by about 0.1 eV.", "electron_barrier_ev": 2.427, "hole_barrier_ev": 2.327, "channel_gap_ev": 1.674}, "definitions": "The barrier for holes is the channel's valence edge less the insulator's, and that for electrons is the insulator's conduction edge less the channel's. By our own rule, the glass's valence edge passes over one filled level for every 20 anions, which in oxides usually puts it 0.2 to 0.7 eV under the highest, and with nitrogen can put it further. Its conduction edge passes over up to as many empty levels that are spread over fewer than ten atoms.", "run_times": ["r²SCAN and HSE06 on the channel in our DFT code, 2 runs (3 to 12 atoms): 22 to 28 s each on 16 vCPUs (AMD EPYC, Intel Xeon).", "melt, quench and vibrations of the glass with PET-MAD, 6 runs (125 atoms): 1,807 to 3,124 s each on 4 vCPUs (AMD EPYC).", "r²SCAN relaxation of the glass in our DFT code, 5 runs (125 atoms): 89 to 434 s each on 16 vCPUs (AMD EPYC).", "levels of the glass in our DFT code, once with HSE06 and twice with dielectric-dependent PBE0, 5 runs (125 atoms): 281 to 481 s each on 16 vCPUs (AMD EPYC, Intel Xeon).", "r²SCAN relaxation of the glass in our DFT code, with no result: 279 s on 16 vCPUs (AMD EPYC).", "melt and quench of the film with PET-MAD, 16 runs (149 atoms): 1,593 to 3,053 s each on 4 vCPUs (AMD EPYC, Intel Xeon).", "relaxation of the sheet on the film with PET-MAD and D3, 16 runs (185 atoms): 352 to 789 s each on 4 vCPUs (AMD EPYC, Intel Xeon).", "r²SCAN+rVV10 relaxation of the stack in our DFT code, 16 runs (185 atoms): 47 to 224 s each on 16 vCPUs (AMD EPYC, Intel Xeon)."]}